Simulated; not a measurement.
{"formula": "K2ThSeS2", "space_group": "C2/m", "property": "point defect", "of": {"defect": "Th on K's site", "site": ["K", "2d", 0, 0.5, 0.5]}, "method": {"name": "HSE06 supercell at one k-point, with the atoms held where r²SCAN+rVV10 left them after a search in PBEsol, and corrected for its size", "program": "VASP 6.6.1, with our DFT code for the band gap and the permittivities, and pydefect 0.10.1 for the correction"}, "notes": ["Charges from +3 to −3 were calculated, in a supercell of 48 atoms whose images lie 11.7 Å apart. There, at one mean-value k-point, away from Γ, VASP relaxed 32 defect structures with PBEsol, and then, with r²SCAN+rVV10, the best at each charge that the defect held. A relaxation stops, often at its first step in the second functional, once it is predicted to gain under 4 meV more in the first or 8 meV in the second, and that gain is counted. One that runs out of steps may have up to 50 meV left. The size correction (after Kumagai and Oba) uses a static permittivity of 7.9 to 12.6 by axis. Of three sites it is on the one that is lowest at a charge of +3, by 0.66 and 0.87 eV in PBEsol. Its other charges were started only there, and on another site its levels may differ.", "Each charge's spin was chosen at a k-point that splits degenerate levels, and in PBEsol unless another came close there, so a higher one may be the true one. Only the nearest neighbours are listed, so longer bonds may be left out.", "The remaining notes are on the crystal's structure and ground state.", "The gap in r²SCAN+rVV10 is typically 20 to 30% too narrow, by our tests."], "caution": "Some of these results are doubtful; see the notes after them.", "structure": {"cell": {"a": 7.461, "b": 12.997, "c": 7.827, "beta": 109.2}, "sites": [["K", "2a", 0, 0, 0], ["K", "2d", 0, 0.5, 0.5], ["K", "4g", 0, 0.3378, 0], ["Th", "4h", 0, 0.1721, 0.5], ["Se", "4i", 0.2124, 0, 0.7196], ["S", "8j", 0.2424, 0.1845, 0.291]], "relaxed_in": "r²SCAN+rVV10", "starting_structure": "a calculated one, made by putting other elements into a structure from the Materials Project or the Crystallography Open Database and relaxing it with the learned potential PET-OMat"}, "values": {"host_band_gap_eV": 3.66, "stable_charges": [3, 2, 1, 0, -1], "transition_levels": [{"charges": "+3/+2", "above_valence_band_eV": 2.49, "below_conduction_band_eV": 1.18}, {"charges": "+2/+1", "above_valence_band_eV": 2.9, "below_conduction_band_eV": 0.76}, {"charges": "+1/0", "above_valence_band_eV": 3.17, "below_conduction_band_eV": 0.5}, {"charges": "0/-1", "above_valence_band_eV": 3.56, "below_conduction_band_eV": 0.1}]}, "ground_state": {"method": "r²SCAN+rVV10", "program": "our DFT code", "energy_above_hull_meV_per_atom": 6, "magnetic_order": "none"}, "notes_on_the_results": {"notes": ["VASP then ran HSE06 on seven of the defect's structures and on the perfect cell, with the atoms held. Those are the states that were stable in r²SCAN or might become so, with any other spin that lay lowest in PBEsol but that neither of the two could hold, and the hybrid hasn't tested any other charge. The valence-band top is the perfect cell's highest level, moved by r²SCAN's step from its k-point to the true top, and the gap of 3.7 eV is HSE06's by our DFT code. These values leave out spin–orbit coupling, which narrows the ground state's gap by 0.06 eV.", "As the Fermi level rises through the gap, the defect's charge goes from +3 to +2, then +1, then 0, then −1. (+3/+2) lies 2.49 eV above the valence-band top and 1.18 eV below the conduction-band bottom. (+2/+1) lies 2.90 eV above the valence-band top and 0.76 eV below the conduction-band bottom. (+1/0) lies 3.17 eV above the valence-band top and 0.50 eV below the conduction-band bottom. (0/−1) lies 3.56 eV above the valence-band top and 0.10 eV below the conduction-band bottom.", "Counting from the valence-band top, the study from r²SCAN+rVV10's energies, in the same gap, has (+3/+2) at 2.43 eV; (+2/+1) at 2.80 eV; (+1/0) at 3.08 eV; (0/−1) at 3.46 eV.", "At a charge of +3, it has 4 S at 2.84 Å and 2 Se at 2.93 Å, where K had 2 Se at 3.16 Å and 4 S at 3.17 Å. At a charge of +2, with one unpaired electron and 78% of the atoms' spin on three Th, it has 4 S at 2.87 Å and 2 Se at 2.93 Å, where K had 2 Se at 3.16 Å and 4 S at 3.17 Å. At a charge of +1, with two unpaired electrons and 42% of the atoms' spin on one Th, it has 4 S at 2.89 to 2.94 Å and 2 Se at 3.00 Å, where K had 2 Se at 3.16 Å and 4 S at 3.17 Å. At a charge of 0, with three unpaired electrons and 41% of the atoms' spin on one Th, it has 4 S at 2.94 Å and 2 Se at 3.03 Å, where K had 2 Se at 3.16 Å and 4 S at 3.17 Å. At a charge of −1, with two unpaired electrons and 45% of the atoms' spin on one Th, it has 4 S at 2.96 Å and 2 Se at 3.03 Å, where K had 2 Se at 3.16 Å and 4 S at 3.17 Å.", "Where Th has a partly filled d or f shell, its levels are less sure, since its structures and spins come from semilocal functionals, and a hybrid too can misplace such a shell. Much of the conduction-band bottom lies on Th, whose 5f levels r²SCAN+rVV10 misplaces, so the defect's levels are less sure than usual.", "The level (0/−1) lies so near the conduction-band bottom that the charge −1 may not be stable. HSE06 often makes so wide a gap too narrow, by a few tenths of an eV or, in the widest, by over 2 eV, so levels may lie further from one edge or both than is given, and one just inside the true gap may be missed."], "on_the_method": {"known_error": "This sort of defect wasn't checked systematically, but donors' levels deeper than 0.1 eV were 0.3 eV from measured ones on average, and anion vacancies' 0.5 eV."}}, "run_times": {"this_property": ["Our DFT code, r²SCAN single point, 2 runs (12 atoms): 9 s (3×3×3 k-mesh) and 28 s (108 k-points) on 4 vCPUs (Intel Xeon).", "Our DFT code, r²SCAN single point with band energies (12 atoms, 3×3×3 k-mesh, bands at 69 k-points): 14 s on 16 vCPUs (Intel Xeon).", "Our DFT code, r²SCAN single point with band energies, 2 runs (12 atoms): 16 s (3×3×3 k-mesh, bands at 10 k-points) and 23 s (4×4×4 k-mesh, bands at 4 k-points) on 4 vCPUs (Intel Xeon).", "Our DFT code, HSE06 single point with band energies (12 atoms, 20 k-points, bands at 1 k-point): 59 s on 16 vCPUs (Intel Xeon).", "Our DFT code, r²SCAN DFPT Γ-point phonons, permittivity and Born charges with their ground state (12 atoms, 3×3×3 k-mesh, further k-points of its own for the field's response): 19 s on 16 vCPUs (AMD EPYC).", "pydefect, finite-size charge corrections, 44 runs: 2 to 4 s each on 4 vCPUs, summing to 1.8 min.", "Its runs, timed or not, include those on the perfect crystal, and the semilocal search for the defect's structures."]}}